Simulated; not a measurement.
{"formula": "C8H6FNO", "space_group": "P2_1", "property": "orbital make-up of the electronic states", "method": {"name": "r²SCAN+rVV10, with Löwdin's projections of the states", "program": "our DFT code", "known_error": "In our tests on 61 crystals, our DFT code and VASP agreed within 0.05 eV on a centre and 1 point on a share nine times in ten, but another choice of orbitals often changes a share by 10 to 60% of itself, and typically moves a centre by 0.1 eV, or by 0.3 for an early metal's d and 0.7 for a metal's p."}, "notes": ["Our DFT code projects the states on free atoms' orbitals, made orthogonal by Löwdin's method, and our own script averages over energy, so counts and shares are approximate.", "A shell's centre is the mean energy of the middle 80% of its filled states, over all its element's atoms, and its marks are the means around their 10% and 90% points. Its count includes its share of the bonds, so a formally empty shell has one too.", "Energies are from the valence-band top, and states are counted down to −12 eV. A shell may have gaps between its marks, so its centre is a mean and needn't be a level. Weight in a distant band can pull a mark far out, and the centre too.", "The shares of the highest filled and the lowest empty state are means over any states that are degenerate with them. Those within 0.3 eV can differ, since a flatter band nearby can outweigh that state.", "The rest of the states lies in shells that aren't named, such as most elements' outer s, or in no orbital, as between the atoms.", "The remaining notes are on the crystal's structure and ground state.", "In a crystal of molecules, the gap in r²SCAN+rVV10 was typically 35 to 45% narrower than by G₀W₀ in our tests."], "caution": "Some of these results are doubtful; see the notes after them.", "structure": {"cell": {"a": 4.287, "b": 7.026, "c": 10.886, "beta": 95.49}, "sites": [["C", "2a", 0.0139, 0, 0.329], ["C", "2a", 0.0714, 0.7978, 0.7844], ["C", "2a", 0.1189, 0.6791, 0.6847], ["C", "2a", 0.1115, 0.2367, 0.1251], ["C", "2a", 0.2029, 0.9394, 0.2393], ["C", "2a", 0.2409, 0.9806, 0.7672], ["C", "2a", 0.2456, 0.0573, 0.1407], ["C", "2a", 0.3989, 0.9461, 0.6499], ["H", "2a", 0.0258, 0.4102, 0.593], ["H", "2a", 0.0819, 0.1019, 0.752], ["H", "2a", 0.1533, 0.3229, 0.0457], ["H", "2a", 0.3224, 0.8037, 0.2484], ["H", "2a", 0.3898, 0.7074, 0.5313], ["H", "2a", 0.4137, 1.0179, 0.8434], ["O", "2a", 0.4262, 0.5563, 0.3985], ["N", "2a", 0.3127, 0.7708, 0.6073], ["F", "2a", 0.433, 0.9946, 0.0554]], "relaxed_in": "r²SCAN+rVV10", "starting_structure": "a measured one from the Crystallography Open Database"}, "values": {"filled_shells": {"C 2p": {"electrons_per_atom": 2.6, "centre_eV": -5.53, "lower_mark_eV": -9.8, "upper_mark_eV": -1.4}, "H 1s": {"electrons_per_atom": 0.6, "centre_eV": -6.68, "lower_mark_eV": -10.8, "upper_mark_eV": -3.9}, "O 2p": {"electrons_per_atom": 4.7, "centre_eV": -3.89, "lower_mark_eV": -7.5, "upper_mark_eV": -1.4}, "N 2p": {"electrons_per_atom": 3.7, "centre_eV": -6.51, "lower_mark_eV": -10.9, "upper_mark_eV": -1.3}, "F 2p": {"electrons_per_atom": 5.3, "centre_eV": -6.33, "lower_mark_eV": -9.5, "upper_mark_eV": -3.7}}, "shares_within_0.3_eV_of_the_valence_band_top_percent": {"C 2p": 68, "N 2p": 17, "O 2p": 8, "F 2p": 5, "H 1s": 1, "the rest": 1}, "shares_within_0.3_eV_of_the_conduction_band_bottom_percent": {"C 2p": 81, "H 1s": 8, "O 2p": 2, "N 2p": 1, "the rest": 7}, "shares_of_the_highest_filled_state_percent": {"C 2p": 69, "N 2p": 17, "O 2p": 8, "F 2p": 5, "the rest": 1}, "shares_of_the_lowest_empty_state_percent": {"C 2p": 85, "H 1s": 7, "O 2p": 1, "the rest": 6}}, "ground_state": {"method": "r²SCAN+rVV10", "program": "our DFT code", "energy_above_hull_meV_per_atom": 248, "magnetic_order": "none"}, "notes_on_the_results": {"notes": ["What a shell has below the lowest energy that is counted, as in the 2s bands of N, O and F, is left out, so its count can be short. That limit may run through a band here, so the marks and centres of H 1s and N 2p may depend on it.", "The remaining notes are on the crystal's structure and ground state.", "Its volume ends 6% smaller than in the measured structure from which it began. The calculation leaves out thermal and zero-point expansion."]}, "run_times": {"this_property": ["Our DFT code, r²SCAN+rVV10 single point with density of states (34 atoms, 72 k-points, 520-point k-mesh for the density of states): 52 s on 16 vCPUs (AMD EPYC)."]}}